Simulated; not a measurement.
{"formula": "BaCuSF", "space_group": "P4/nmm", "property": "point defect", "of": {"defect": "Mn on Cu's site"}, "method": {"name": "r²SCAN supercell at one k-point, searched from several starting structures in PBEsol, relaxed in VASP, given its energies by single points in our DFT code, corrected for its size, and set against HSE06's band edges", "program": "VASP 6.6.1 for the supercells' structures, with our DFT code for their energies, our DFT code for the band edges and the permittivity, and pydefect 0.10.1 for the correction", "known_error": "Twenty-nine levels of Ti to Cu, nearly all in tetrahedral semiconductors, were 0.2 eV from measured ones on average, but both in gaps of over 3.5 eV were 0.8 too high; formation energies were 0.5 eV off for Schottky and Frenkel pairs, nearly all in halides, and a like calculation of neutral oxygen vacancies was 0.8 eV off. All those tests but the oxygen vacancies' had VASP's energies for the supercells, and not our DFT code's. The cells weren't relaxed again in our DFT code, which would usually change the energies only slightly. A capture's relaxation and emission peak are more sensitive to that."}, "notes": ["Charges from +4 to −2 were calculated, in a supercell of 64 atoms whose images lie 11.6 Å apart. There, at one mean-value k-point, away from Γ, VASP relaxed 43 defect structures with PBEsol, and then, with r²SCAN, the best at each charge that the defect held. A relaxation stops, often at its first step in the second functional, once it is predicted to gain under 4 meV more in the first or 8 meV in the second, and that gain is counted. One that runs out of steps may have up to 50 meV left. The size correction (after Kumagai and Oba) uses a static permittivity of 12.2 to 14.0 by axis.", "Where Mn has a partly filled d or f shell, its levels are less sure, since r²SCAN misplaces such a shell.", "The remaining notes are on the crystal's structure and ground state.", "r²SCAN puts Cu's and Ag's filled d levels too high, so such a compound's gap is typically 0.6 to 1.1 eV too narrow, and can close."], "caution": "Some of these results are doubtful; see the notes after them.", "values": {"host_band_gap_eV": 2.76, "stable_charges": [1, 0, -1], "transition_levels": [{"charges": "+1/0", "above_valence_band_eV": 2.16, "below_conduction_band_eV": 0.6}, {"charges": "0/-1", "above_valence_band_eV": 2.38, "below_conduction_band_eV": 0.38}], "formation_energy_with_fermi_level_at_valence_band_top_eV": {"+1": -0.3, "0": 1.86, "-1": 4.24, "-2": 7.26}, "formation_energy_with_fermi_level_in_mid_gap_eV": 1.08, "growth_for_these_energies": {"favours_the_defect": "most", "chemical_potentials_from_elements_at_0_K_eV": {"Mn": -1.53, "Cu": 0.0}, "in_equilibrium_with": ["elemental Cu", "solid BaF₂ from the Materials Project", "solid BaMnS₂ from the Materials Project"]}, "unpaired_electrons": {"+1": 5, "0": 4, "-1": 3}, "capture_of_a_carrier": {"charge_before": 0, "captures": "hole", "zero_phonon_line_eV": 2.16, "relaxation_energy_eV": 0.4, "mean_phonon_energy_meV": 26, "huang_rhys_factor": null, "classical_barrier_to_nonradiative_capture_eV": null, "emission_peak_if_radiative_eV": 1.76, "emission_width_at_300_K_eV": 0.35}}, "structure": {"origin_choice": 2, "cell": {"a": 4.092, "c": 9.071}, "sites": [["Ba", "2c", 0.25, 0.25, 0.3209], ["Cu", "2a", 0.75, 0.25, 0], ["S", "2c", 0.25, 0.25, 0.8568], ["F", "2b", 0.75, 0.25, 0.5]], "relaxed_in": "r²SCAN", "starting_structure": "a calculated one from the Materials Project"}, "ground_state": {"method": "r²SCAN", "program": "our DFT code", "energy_above_hull_meV_per_atom": 0, "magnetic_order": "none"}, "notes_on_the_results": {"notes": ["Aligned by the mean electrostatic potential, HSE06's valence-band top lies 0.70 eV below r²SCAN's, and its conduction-band bottom 0.18 eV above r²SCAN's, whose gap is 1.87 eV with the supercell's settings. Unless it is said below, a deep level stays put while those edges move, so its depth changes by that edge's shift.", "The formation energies and levels are from single points in our DFT code with r²SCAN, at the same k-point, on the structures that VASP relaxed: the perfect cell's and the defect's at charges of +4, +2, +1, 0, −1 and −2. The elements' energies are our DFT code's too, as the chemical potentials are. The structures, the spins, the orbitals that decide which states count and the relaxation that follows a capture are VASP's. So are r²SCAN's own gap and band edges above. Any other structure's energy is VASP's, plus the two codes' difference at the nearest of those charges.", "At a charge of +1, with five unpaired electrons and 92% of the atoms' spin on one Mn, it has 4 S at 2.43 Å and 4 Cu at 2.92 Å, where Cu had 4 S at 2.42 Å and 4 Cu at 2.89 Å. At a charge of 0, with four unpaired electrons and 95% of the atoms' spin on one Mn, it has 4 S at 2.46 Å and 4 Cu at 2.90 to 2.93 Å, where Cu had 4 S at 2.42 Å and 4 Cu at 2.89 Å. At a charge of −1, with three unpaired electrons and 88% of the atoms' spin on one Mn, it has 4 S at 2.42 to 2.64 Å and 4 Cu at 2.51 to 3.01 Å, where Cu had 4 S at 2.42 Å and 4 Cu at 2.89 Å (of which 1 Cu is now 3.21 Å away), and lies 0.4 Å off the site, and one Cu atom has moved 1.5 Å towards the defect's site.", "At a charge of 0 the defect can capture a hole from the valence-band top, which frees 2.16 eV. The atoms then move, by 2.4 amu^½ Å in mass-weighted distance, and give 0.40 eV to phonons, so the emission peaks at 1.76 eV. Of that relaxation, 0.22 eV is the correction for the cell's size, mostly for the ions' polarisation beyond it. The motion and its forces are only those within the cell. By the forces that set off that motion, the phonons' mean energy is 26 meV. That makes the band 0.24 eV wide at half its height in the cold, and 0.35 eV at 300 K. The classical barrier to capture and the Huang–Rhys factor are too sensitive to the small forces that were left on the initial structure to be given. Any error in HSE06's gap passes into these energies. Stiff modes rule the phonons' mean energy, so a Huang–Rhys factor made from it would be a lower bound. This isn't the light of a transition within Mn's own d or f shells, which wasn't calculated. In our tests in GaN, this method's emission peaks were 0.15 to 0.9 eV too low.", "With the Fermi level at the valence-band top, the formation energy is 3.31 eV at a charge of +4 and 2.00 eV at +2. By these runs those charges are never stable, and in a larger cell the defect may not keep them.", "F₂ is taken as no richer than at 1000 K and 1 bar, and all else is at 0 K. With the Fermi level less than 0.30 eV above the valence-band top its energy is below zero, so it would form until it had pushed the Fermi level back.", "The charge 0 is stable by only 0.11 eV, which is within this method's error, so it may not be stable at all. Only the nearest neighbours are listed, so longer bonds may be left out. HSE06 often makes so wide a gap too narrow, by a few tenths of an eV or, in the widest, by over 2 eV, so levels may lie further from one edge or both than is given, and one just inside the true gap may be missed. The edges' error also passes into the formation energies of charged states, and of those with a shallow or localised carrier."]}, "run_times": {"this_property": ["Our DFT code, r²SCAN single point, 8 runs: from 16 s (8 atoms, 64 k-points) to 1.8 min (64 atoms, 1 k-point, spin-polarised, charged cell) on 4 vCPUs, summing to 8.2 min.", "Our DFT code, HSE06 single point (8 atoms, 64 k-points): 10 s on 16 vCPUs (AMD EPYC).", "Our DFT code, r²SCAN single point with band energies (8 atoms, 128 k-points, bands at 4 k-points): 4 s on 4 vCPUs (AMD EPYC 9R45).", "Our DFT code, r²SCAN DFPT Γ-point phonons, permittivity and Born charges with their ground state (8 atoms, 100 k-points, further k-points of its own for the field's response): 63 s on 4 vCPUs (Intel Xeon 6975P-C).", "pydefect, finite-size charge corrections, 47 runs: 2 to 3 s each on 4 vCPUs (AMD EPYC), summing to 1.8 min.", "Its runs, timed or not, include those on the perfect crystal, and any on an element, but not those behind its hull of competing phases."]}}